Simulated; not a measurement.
{"formula": "RbPtUSe3", "space_group": "Cmcm", "property": "Bader charges", "method": {"name": "r²SCAN+rVV10, with Bader's analysis of the density", "program": "our DFT code", "known_error": "In our tests on over 100 crystals, our DFT code's and VASP's mean charges of an element differed by 0.01 e in the median, and by about 0.3 e at most, in perchlorates, where our DFT code's match a calculation with all the electrons."}, "notes": ["Sites are numbered by element in the order of the structure's list, and are given only where an element's atoms differ by 0.05 e or more.", "A Bader charge is not an oxidation state: in a salt it's usually smaller, and in an alloy it also counts how the atoms share the space.", "Our own script averages the atoms' charges, and gives any maximum of the density on a bond between two like atoms of a non-metal or metalloid to those atoms.", "Electrons between the atoms, as in an electride, count as an atom's unless the density has a maximum there.", "The values leave out spin–orbit coupling.", "The remaining notes are on the crystal's structure and ground state.", "A partly filled 5f shell has several states in r²SCAN, and a calculation can end in one that is up to 0.1 eV per atom above the lowest, with another gap and another ranking of the magnetic orders.", "The ground state's moments on uranium are the spins alone, without the orbital moments that spin–orbit coupling brings. The real moments on uranium, and their order, may be quite different, or they may vanish.", "r²SCAN puts the filled 5f levels of uranium too high and the empty ones too low, which can close a gap.", "r²SCAN+rVV10 can give a metal moments that are too large, or that the real one lacks, and can choose the wrong order."], "caution": "The crystal's structure or ground state is in some doubt; see the notes after the results.", "values": {"mean_charges_e": {"Rb": 0.81, "Pt": -0.37, "U": 1.9, "Se": -0.78}, "charges_of_unlike_sites_e": {"Se1": -0.6, "Se2": -0.87}, "mean_basin_volumes_Å3": {"Rb": 26.6, "Pt": 22.7, "U": 19.5, "Se": 30.4}}, "structure": {"cell": {"a": 3.98, "b": 15.32, "c": 10.499}, "sites": [["Rb", "4c", 0, 0.2519, 0.25], ["Pt", "4c", 0, 0.5318, 0.25], ["U", "4a", 0, 0, 0], ["Se", "4c", 0, 0.9336, 0.25], ["Se", "8f", 0, 0.3718, 0.5526]], "relaxed_in": "r²SCAN+rVV10", "starting_structure": "a calculated one from the Alexandria database"}, "ground_state": {"method": "r²SCAN+rVV10", "program": "our DFT code", "energy_above_hull_meV_per_atom": 34, "magnetic_order": "antiferromagnetic", "kind_of_order_is_decided_in_this_method": false}, "notes_on_the_results": {"notes": ["The remaining notes are on the crystal's structure and ground state.", "The magnetic order is undecided, since the lowest states are too close to rank with confidence."]}, "run_times": {"this_property": ["Our DFT code, r²SCAN+rVV10 single point with Bader charges (24 atoms, 160 k-points, spin-polarised): 7.6 min on 16 vCPUs (Intel Xeon)."]}}